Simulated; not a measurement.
{"formula": "Cs2Ni3Se4", "space_group": "Fmmm", "property": "spin–orbit splittings at the band edges", "method": {"name": "r²SCAN with spin–orbit coupling", "program": "dft", "known_error": "In our tests on 11 semiconductors with no atom heavier than tellurium, r²SCAN's split-off energies were typically 5% under the measured ones (in Carrier and Wei, arXiv:cond-mat/0403409), while its gaps are usually too narrow, and its spin splittings have had only one test against measurement (Sakano et al., arXiv:1205.3005)."}, "notes": ["The bands, and so the gap, were made self-consistent with spin–orbit coupling, with no atom moved.", "The crystal has an inversion, which with time reversal keeps every level twofold, so no band's spins are split.", "Coordinates of k are in the reciprocal axes of the conventional cell."], "caution": "The crystal's structure or ground state is in some doubt; see the notes after the results.", "values": {"r²SCAN_gap_without_the_coupling_eV": 0.85, "r²SCAN_gap_with_the_coupling_eV": 0.85, "valence_top_at": "near k = (0.67, 0, 0)", "conduction_bottom_at": "near k = (0.4, 0, 1)", "valence_spin_splitting_meV": 0, "valence_spin_splitting_coefficient_α_eV_Å": 0, "conduction_spin_splitting_meV": 0, "conduction_spin_splitting_coefficient_α_eV_Å": 0}, "structure": {"cell": {"a": 6.156, "b": 10.51, "c": 14.463}, "sites": [["Cs", "8i", 0, 0, 0.34], ["Ni", "4a", 0, 0, 0], ["Ni", "8e", 0.25, 0.25, 0], ["Se", "16m", 0, 0.1676, 0.1046]], "relaxed_in": "r²SCAN+rVV10", "starting_structure": "a calculated one from the Materials Project"}, "ground_state": {"method": "r²SCAN+rVV10", "program": "dft", "energy_above_hull_meV_per_atom": 0, "magnetic_order": "none"}, "notes_on_the_results": {"notes": ["Without the coupling, neither edge is a threefold level that lies clear of the other bands, so no split-off energy is given.", "The remaining notes are on the crystal's structure and ground state.", "At its size, the gap in r²SCAN+rVV10 is typically 20 to 40% too narrow, by our tests, and can be under half the real one."]}, "run_times": {"this_property": ["r²SCAN single point, 2 runs (9 atoms): 7 s (45 k-points) and 13 s (192 k-points) on 4 vCPUs (AMD EPYC).", "r²SCAN single point with band energies (9 atoms, 5×5×5 k-mesh, bands at 122 k-points): 11 s on 16 vCPUs (AMD EPYC).", "r²SCAN single point with band energies, 2 runs (9 atoms, 5×5×5 k-mesh): 13 s (bands at 30 k-points) and 18 s (bands at 61 k-points) on 4 vCPUs (AMD EPYC).", "r²SCAN+SOC single point with band energies (9 atoms, 63 k-points, with a search for the band edges over many further k-points): 23 s on 16 vCPUs (AMD EPYC).", "Together these used 12 vCPU-minutes."]}}